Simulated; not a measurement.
{"formula": "La5Ge2Sb2", "space_group": "Cmce", "property": "Bader charges", "method": {"name": "r²SCAN+rVV10, with Bader's analysis of the density", "program": "our DFT code", "known_error": "In our tests on over 100 crystals, our DFT code's and VASP's mean charges of an element differed by 0.01 e in the median, and by about 0.3 e at most, in perchlorates, where our DFT code's match a calculation with all the electrons."}, "notes": ["Sites are numbered by element in the order of the structure's list, and are given only where an element's atoms differ by 0.05 e or more.", "A Bader charge is not an oxidation state: in a salt it's usually smaller, and in an alloy it also counts how the atoms share the space.", "Our own script averages the atoms' charges, and gives any maximum of the density on a bond between two like atoms of a non-metal or metalloid to those atoms.", "Electrons between the atoms, as in an electride, count as an atom's unless the density has a maximum there.", "The values leave out spin–orbit coupling."], "caution": "The crystal's structure or ground state is in some doubt; see the notes after the results.", "values": {"mean_charges_e": {"La": 1.38, "Ge": -1.77, "Sb": -1.68}, "charges_of_unlike_sites_e": {"La1": 1.23, "La2": 1.42}, "mean_basin_volumes_Å3": {"La": 25.2, "Ge": 33.4, "Sb": 43.6}}, "structure": {"cell": {"a": 15.973, "b": 8.349, "c": 8.399}, "sites": [["La", "4a", 0, 0, 0], ["La", "16g", 0.1301, 0.1684, 0.3342], ["Ge", "8f", 0, 0.1361, 0.6356], ["Sb", "8d", 0.2044, 0, 0]], "relaxed_in": "r²SCAN+rVV10", "starting_structure": "a calculated one from the Alexandria database"}, "ground_state": {"method": "r²SCAN+rVV10", "program": "our DFT code", "energy_above_hull_meV_per_atom": 27, "magnetic_order": "ferromagnetic"}, "notes_on_the_results": {"notes": ["The remaining notes are on the crystal's structure and ground state.", "DFT often gives a metal weak moments that the real one lacks, so this one's may not be real."]}, "run_times": {"this_property": ["Our DFT code, r²SCAN+rVV10 single point with Bader charges (18 atoms, 180 k-points, spin-polarised): 92 s on 16 vCPUs (AMD EPYC)."]}}